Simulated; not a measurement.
{"formula": "LaMn3Ge2", "space_group": "P6_3/mmc", "property": "magnetic moments under pressure", "method": {"name": "r²SCAN, from cells of slightly less and more volume with the shape and atoms relaxed, at 0 K", "program": "dft", "known_error": "In our tests of r²SCAN on three strongly magnetic metals, the net moment's fall with pressure was within 12% of the measured one in two of them, but three times too small in YFe₂, and in 29 crystals whose d ln m/d ln V was 1 or more, another meta-GGA found no magnetic order in half, and typically differed by a factor of two in the rest."}, "notes": ["r²SCAN can give V, Cr or Mn moments that are too large, or that the real metal lacks, and may then make it far too soft. In one test, on ten metals in which a third or more of the atoms were of those elements and had at least 1 μB, three bulk moduli were 24 to 43% below the measured ones, and the rest within 18%.", "The remaining notes are on the crystal's structure and ground state.", "r²SCAN can give a metal moments that are too large, or that the real one lacks, and can choose the wrong order.", "r²SCAN's large moments on Mn made several metals' volumes over 5% too large in our tests."], "structure": {"cell": {"a": 4.291, "c": 14.474}, "sites": [["La", "2b", 0, 0, 0.25], ["Mn", "2a", 0, 0, 0], ["Mn", "4f", "1/3", "2/3", 0.0716], ["Ge", "4f", "1/3", "2/3", 0.6127]], "relaxed_in": "r²SCAN", "starting_structure": "a calculated one from the Alexandria database"}, "values": {"log_moment_slope_with_log_volume": 0.64, "hydrostatic_bulk_modulus_GPa": 73.9}, "ground_state": {"method": "r²SCAN", "program": "dft", "energy_above_hull_meV_per_atom": 53, "magnetic_order": "ferrimagnetic"}, "notes_on_the_results": {"notes": ["With 2% less and more volume (steps of 0.02 in ln V), and the shape and atoms relaxed, in the same magnetic order, the pressure changes by +1.53 and −1.43 GPa, which is a bulk modulus of 73.9 GPa. Each 1% of volume changes a by 0.31% and c by 0.39%.", "The integral of the spin density's size, which is 2.07 μB per atom, changes by −1.32% when squeezed and by +1.23% when stretched, so d ln m/d ln V is 0.64. The net moment changes by −0.084 and +0.073 μB per formula unit."]}, "run_times": {"this_property": ["r²SCAN relaxation in a fixed cell, 5 runs (12 atoms, 576 k-points, spin-polarised): from 23 s (1 step) to 82 s (4 steps) on 16 vCPUs (Intel Xeon), summing to 3.9 min."]}}